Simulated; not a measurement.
{"formula": "Ca5(BO3)3F", "space_group": "Cm", "property": "surface energy and band edges", "of": {"face": "(1 3 0)", "terminations": ["F, with Ca at 0.75 Å beneath it as cut", "Ca, with O at 0.10 Å beneath it as cut"]}, "method": {"name": "r²SCAN on a slab", "program": "dft"}, "notes": ["The cut breaks 17.7 Ca–O (2.28 to 2.89 Å) and 2.0 Ca–F (2.39 Å) bonds per nm², for the two new faces together.", "The slab's two sides differ, so its energy and stress are their means, and any pair of numbers is in the order of the terminations.", "The slab is bare and stoichiometric. A learned potential (PET-OMat) chose its cut.", "The remaining notes are on the crystal's structure and ground state.", "The gap in r²SCAN is typically 20 to 30% too narrow, by our tests."], "caution": "Some of these results are doubtful; see the notes after them.", "values": {"mean_surface_energy_J_per_m2": null, "ionisation_energy_eV": null, "electron_affinity_eV": null}, "structure": {"cell": {"a": 8.122, "b": 16.041, "c": 3.534, "beta": 100.77}, "sites": [["Ca", "2a", 0, 0, 0], ["Ca", "4b", 0.112, 0.3824, 0.2933], ["Ca", "4b", 0.235, 0.1783, 0.6357], ["B", "2a", 0.3542, 0, 0.6758], ["B", "4b", 0.4194, 0.304, 0.0495], ["O", "2a", 0.1822, 0, 0.5869], ["O", "4b", 0.0569, 0.1453, 0.06], ["O", "4b", 0.2639, 0.3272, 0.8476], ["O", "4b", 0.4321, 0.2282, 0.2368], ["O", "4b", 0.4413, 0.0742, 0.7212], ["F", "2a", 0.7952, 0, 0.3928]], "relaxed_in": "r²SCAN", "starting_structure": "a measured one from the Crystallography Open Database", "slab": {"atoms": 90, "thickness_A": 22.2, "surface_cell": {"a": 3.53, "b": 14.46, "gamma": 85.0}}}, "ground_state": {"method": "r²SCAN", "program": "dft", "energy_above_hull_meV_per_atom": 4, "magnetic_order": "none"}, "notes_on_the_results": {"notes": ["As cut, the slab has an electric field inside, from a polar cut or from charge that passes between its sides, and it wasn't relaxed. Another termination of this face needn't have one. Such a field tilts a slab's levels, and makes its energy depend on its thickness. So its figures are unreliable, and none is given as a value."], "on_the_method": {"known_error": "None applies, since it gives no value."}}, "run_times": {"this_property": ["The learned potential PET-OMat, first guess at the structure, which DFT may not use (18 atoms): 9 s on 4 vCPUs (AMD EPYC).", "The learned potential PET-OMat, screening and relaxations of candidate slabs, 6 runs (at most 128 atoms): from 89 s (1 face) to 8.1 min (13 faces) on 16 vCPUs, summing to 25 min.", "r²SCAN single point, 15 runs: from 21 s (72 atoms, 4 k-points, cell with vacuum) to 7.5 min (108 atoms, 42 k-points, cell with vacuum) on 16 vCPUs (AMD EPYC), summing to 29 min.", "r²SCAN single point, 6 runs (18 atoms): from 13 s (63 k-points) to 37 s (81 k-points) on 4 vCPUs, summing to 2.4 min.", "r²SCAN relaxation in a fixed cell, 4 runs (4 k-points, cell with vacuum): from 33 s (72 atoms, 6 steps) to 71 s (108 atoms, 9 steps) on 16 vCPUs, summing to 3.5 min.", "r²SCAN single point with band energies, 2 runs (108 atoms, 9 k-points, cell with vacuum): 2.9 min (bands at 17 k-points) and 3.2 min (bands at 20 k-points) on 16 vCPUs (AMD EPYC).", "r²SCAN single point with band energies, 2 runs (18 atoms, bands at 1 k-point): 13 s (24 k-points) and 16 s (45 k-points) on 4 vCPUs (AMD EPYC).", "HSE06 single point with band energies (18 atoms, 24 k-points, bands at 1 k-point): 27 s on 16 vCPUs (Intel Xeon).", "HSE06 single point (72 atoms, 4 k-points, cell with vacuum): 30 min on 16 vCPUs (AMD EPYC).", "Together these used 25 vCPU-hours.", "These runs were for 6 cuts of its faces together."]}}